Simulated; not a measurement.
{"formula": "CsNaSnBr6", "space_group": "P312", "property": "spin–orbit splittings at the band edges", "method": {"name": "r²SCAN with spin–orbit coupling", "program": "dft", "known_error": "In our tests on 11 semiconductors with no atom heavier than tellurium, r²SCAN's split-off energies were typically 5% under the measured ones (in Carrier and Wei, arXiv:cond-mat/0403409), while its gaps are usually too narrow, and its spin splittings have had only one test against measurement (Sakano et al., arXiv:1205.3005)."}, "notes": ["The bands, and so the gap, were made self-consistent with spin–orbit coupling, with no atom moved.", "Coordinates of k are in the reciprocal axes of the conventional cell.", "The remaining notes are on the crystal's structure and ground state.", "The gap of a halide in r²SCAN+rVV10 is typically 25 to 35% too narrow, by our tests."], "values": {"r²SCAN_gap_without_the_coupling_eV": 2.51, "r²SCAN_gap_with_the_coupling_eV": 2.43, "valence_top_at": "near k = (0.33, 0.33, 0.33)", "conduction_bottom_at": "Γ", "valence_spin_splitting_meV": 4, "conduction_spin_splitting_meV": 0, "conduction_spin_splitting_coefficient_α_eV_Å": "under 0.05"}, "structure": {"cell": {"a": 7.201, "c": 7.885}, "sites": [["Cs", "1a", 0, 0, 0], ["Na", "1d", "1/3", "2/3", 0.5], ["Sn", "1f", "2/3", "1/3", 0.5], ["Br", "6l", 0.378, 0.03, 0.694]], "relaxed_in": "r²SCAN+rVV10", "starting_structure": "a calculated one from the Alexandria database"}, "ground_state": {"method": "r²SCAN+rVV10", "program": "dft", "energy_above_hull_meV_per_atom": 78, "magnetic_order": "none"}, "notes_on_the_results": {"notes": ["Without the coupling, the valence edge at M has three levels within 132 meV. With it, the second pair of levels there lies 96 meV lower than the first, and the third 280 meV lower. The closest fit to one threefold level has a split-off energy of 213 meV. That doesn't count as a value, since without the coupling another level lies only 178 meV beyond them, and may be among those pairs.", "Without the coupling, the conduction edge isn't a threefold level that lies clear of the other bands, so it gets no split-off energy.", "Spins at the valence edge: the band's two branches lie 4.4 meV apart. The edge is a valley away from the k-points at which time reversal makes them meet, so it has no linear coefficient.", "Spins at the conduction edge: the band's two branches lie within 1 meV of each other. Near Γ they have no splitting that is linear in k, or one with a coefficient under 0.05 eV Å. The fit gives about 0.025, which is too small to be resolved here."]}, "run_times": {"this_property": ["r²SCAN single point, 2 runs (9 atoms): 8 s (48 k-points) and 12 s (5×5×5 k-mesh) on 4 vCPUs (Intel Xeon).", "r²SCAN single point with band energies, 2 runs (9 atoms, 48 k-points): 14 s (bands at 34 k-points) and 20 s (bands at 15 k-points) on 4 vCPUs (Intel Xeon).", "r²SCAN+SOC single point with band energies (9 atoms, 48 k-points, with a search for the band edges over many further k-points): 27 s on 16 vCPUs (Intel Xeon).", "Together these used 11 vCPU-minutes."]}}